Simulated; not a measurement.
{"formula": "NpS4Cl4", "space_group": "C2/m", "property": "magnetic ground state among collinear orders", "method": {"name": "r²SCAN+rVV10", "program": "dft", "known_error": "On compounds of Ce, Yb and the actinides in our tests, it told rightly whether a magnet has a net moment or is an antiferromagnet in 29 of 41, and gave moments to 30 of 43 that have no magnetic order."}, "notes": ["The moments are spins alone, and a site's is that within a sphere whose radius is about 0.4 of its atom's shortest bond.", "A label such as Cl1 counts that element's sites, in the structure's order.", "The values with spin–orbit coupling rest on a further run, with no atom moved and the spins started along c. All the others leave it out. A small change in an actinide's spin doesn't show that the coupling matters little.", "The polarisation is averaged over about 0.1 eV.", "A partly filled 5f shell has several states in r²SCAN, and a calculation can end in one that is up to 0.1 eV per atom above the lowest, with another gap and another ranking of the magnetic orders.", "The moments on neptunium are the spins alone, without the orbital moment, which opposes the spin and is usually as large or larger. The real moments on neptunium, and their order, may be quite different, or they may vanish.", "The ground state's two gaps alone don't show whether spin–orbit coupling has inverted the bands.", "r²SCAN+rVV10 can give a metal moments that are too large, or that the real one lacks, and can choose the wrong order."], "caution": "Some of these results are doubtful; see the notes after them.", "structure": {"cell": {"a": 12.278, "b": 4.019, "c": 10.153, "beta": 100.38}, "sites": [["Np", "2a", 0, 0, 0], ["S", "4i", 0.2442, 0, 0.3689], ["S", "4i", 0.3604, 0, 0.518], ["Cl", "4i", 0.0437, 0, 0.7698], ["Cl", "4i", 0.3543, 0, 0.9313]], "relaxed_in": "r²SCAN+rVV10", "starting_structure": "a calculated one from the Alexandria database"}, "values": {"magnetic_order": "ferromagnetic", "kind_of_order_is_decided_in_this_method": false, "net_moment_μB_per_formula_unit": 3.01, "magnetisation_T": 0.14, "site_moments_μB": {"Np": 2.85, "Cl1": -0.05}, "spin_polarisation_at_fermi_level_percent": 65, "with_spin_orbit": {"sizes_of_spin_moments_μB": {"Np": 2.71}, "net_spin_moment_μB_per_formula_unit": 2.9}, "without_it_on_the_same_k_points": {"sizes_of_spin_moments_μB": {"Np": 2.85}, "net_spin_moment_μB_per_formula_unit": 3.02}, "list_of_orders": [{"order": "spins opposed in none of the Np–Np pairs at 4.02 Å, none at 6.46 Å and all at 10.15 Å", "energy_meV_per_magnetic_atom": 0.0}, {"order": "spins opposed in none of the Np–Np pairs at 4.02 Å, none at 6.46 Å and half at 10.15 Å", "energy_meV_per_magnetic_atom": 0.0}, {"order": "parallel spins", "energy_meV_per_magnetic_atom": 0}, {"order": "spins opposed in none of the Np–Np pairs at 4.02 Å, all at 6.46 Å and all at 10.15 Å", "energy_meV_per_magnetic_atom": 0.0}, {"order": "spins opposed in all of the Np–Np pairs at 4.02 Å, half at 6.46 Å and none at 10.15 Å", "energy_meV_per_magnetic_atom": 3.2}]}, "ground_state": {"method": "r²SCAN+rVV10", "program": "dft", "energy_above_hull_meV_per_atom": 62}, "notes_on_the_results": {"notes": ["By their coarse meshes of k-points, the list's energies can be several meV off.", "The crystal's relaxation moved far from the starting structure.", "The crystal's relaxation began in space group P-1 with 9 atoms in the primitive cell, and ended within 0.03 Å of the higher symmetry of space group C2/m.", "The magnetic order is undecided, since the lowest states are too close to rank with confidence. One of them has opposed spins and no net moment, and the values are for another.", "No state is clearly lower than this one, of those found from 14 collinear starts. The list's distances and energies, per Np, are from rougher runs with fewer k-points, on the structure relaxed from parallel spins. With the two compared states relaxed and with the full k-points, the best other state lies 0.1 meV per Np lower. That is so slight that parallel spins are shown by convention. The list leaves out further states, from +0.1 up.", "The minority spin has a gap of 0.71 eV, with the Fermi level within 0.05 eV of its lower edge. r²SCAN puts the filled 5f levels of neptunium too high and the empty ones too low, which can close a gap, and then makes its magnetic order and spin polarisation unreliable. Such salts are usually insulators, so the real crystal may well have a gap."]}}